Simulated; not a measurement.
{"formula": "CsRbAuF6", "space_group": "Cm", "property": "effective masses", "method": {"name": "r²SCAN without spin–orbit coupling or phonons, as the bare bands' conductivity masses, averaged over each edge's carriers at 300 K", "program": "The DFT code and BoltzTraP2 26.3.1"}, "notes": ["A carrier's mass is the harmonic mean over directions.", "The distance to the next band is the least at one k-point, among the states within 0.1 eV of the edge.", "Spin–orbit coupling on its heavy atoms can change the masses markedly.", "The moments are held in their order, which a real crystal may have lost at 300 K. Another order, even of nearly the same energy, can halve or double a heavy mass.", "Values are capped at 50 mₑ. A heavier mass is only rough, and the interpolation's noise can make it far too light.", "The remaining notes are on the crystal's structure and ground state.", "r²SCAN can choose the wrong magnetic order, or give one to a crystal that really has none."], "caution": "Some of these results are doubtful; see the notes after them.", "values": {"electron_mass_mₑ": 11, "electron_masses_by_direction_mₑ": {"along a": 6.0, "along b": 10, "along c": "over 50"}, "electron_density_of_states_mass_mₑ": 12, "effective_density_of_conduction_states_at_300_K_per_cm3": 1e+21, "distance_to_the_next_conduction_band_of_its_spin_eV": 0.04, "hole_mass_mₑ": "over 50", "hole_masses_by_direction_mₑ": {"along b": 42, "at 5° from [101]": "over 50", "at 29° from the normal to the ab plane": "over 50"}, "hole_density_of_states_mass_mₑ": 24, "effective_density_of_valence_states_at_300_K_per_cm3": 3e+21, "distance_to_the_next_valence_band_of_its_spin_eV": 1.28}, "structure": {"cell": {"a": 10.976, "b": 6.035, "c": 4.908, "beta": 89.87}, "sites": [["Cs", "2a", 0, 0, 0], ["Rb", "2a", 0.344, 0, 0.5746], ["Au", "2a", 0.6712, 0, 0.2918], ["F", "2a", 0.497, 0, 0.0806], ["F", "2a", 0.8409, 0, 0.5132], ["F", "4b", 0.1006, 0.2684, 0.5169], ["F", "4b", 0.2435, 0.2665, 0.0711]], "relaxed_in": "r²SCAN", "starting_structure": "a calculated one from the Alexandria database"}, "ground_state": {"method": "r²SCAN", "program": "dft", "energy_above_hull_meV_per_atom": 6, "magnetic_order": "antiferromagnetic"}, "notes_on_the_results": {"notes": ["Electrons: 6.05 mₑ along a, 10.5 along b and 220 along c, with a harmonic mean of 11.3. Their density-of-states mass, with all bands and valleys, is 12.0 mₑ. At the edge's own wavevector, the next band of its spin lies 0.18 eV higher. Among the states within 0.1 eV of the edge, that vertical distance falls to about 0.04 eV.", "Holes: 42.4 mₑ along b, 100 at 5° from [101] and 160 at 29° from the normal to the ab plane, with a harmonic mean of 76. Their density-of-states mass, with all bands and valleys, is 24.2 mₑ. At the edge's own wavevector, the next band of its spin lies 1.39 eV lower. Among the states within 0.1 eV of the edge, that vertical distance falls to about 1.28 eV.", "The gap of these bands, 1.23 eV, is well under HSE06's, 2.62, so their edges may be other states than the real ones, or have other shapes.", "The magnetic cell is twice as large as the crystal's primitive cell. That folds the bands, so the next band can be the same one, brought from another wavevector.", "The remaining notes are on the crystal's structure and ground state.", "Without a U, the gap in r²SCAN of a compound with moments on an open d shell can be several times too narrow."], "on_the_method": {"known_error": "We have no test on magnets or on bands as narrow as its electrons' and holes', whose masses depend strongly on the functional, and whose real carriers often hop as small polarons."}}, "run_times": {"this_property": ["r²SCAN single point with band energies, 5 runs (18 atoms, 120 k-points, spin-polarised): from 39 s (bands at 55 k-points) to 2.4 min (bands at 320 k-points) on 16 vCPUs, summing to 5.5 min.", "BoltzTraP2, band interpolation and Boltzmann transport (18 atoms, 8 bands, 194 irreducible k-points): 6 s on 4 vCPUs (AMD EPYC).", "Together these used 88 vCPU-minutes."]}}